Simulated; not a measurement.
{"material": "TiB₂ on Cd₂SeTe(001)", "family": "semiconductors under one contact", "design": {"semiconductor": "Cd2SeTe", "face": "(001)", "contact": "TiB2"}, "name": "TiB₂ on Cd₂SeTe(001)", "semiconductor": "Cd2SeTe", "semiconductor_face": "(001)", "contact": "TiB2", "contact_structure": "AlB₂ type", "contact_space_group": "P6/mmm", "spin": "none, so any magnetic order is left out", "terminating_element": null, "segregated_element": null, "method": "Periodic cells of alternating semiconductor and contact, each with two interfaces and its own orientation of the contact, which takes the strain. The learned potential PET-MAD chose each cell's endings and arrangement. Our DFT code then relaxed all but the semiconductor's middle in r²SCAN (PAW, 480 eV). A barrier joins r²SCAN's Fermi level to the bulk's HSE06 band edges through the electrostatic potential in that middle, with spin–orbit coupling in the valence edge. It and the interface energy are means of the cell's two interfaces. The interface energy is against the bulk semiconductor and the strained contact, whose strain energy is the learned potential's, at the chemical potentials given, which are in the middle of any range that is left free, and against the pure element for any added atoms. That with no reservoir has each cell at the potentials that favour it least, of those that the two crystals allow with the difference between the two mixed elements held as given. A relaxation has settled once its forces are under 0.12 eV/Å and the next step promises under 0.03 eV, or once they are under 0.35 eV/Å and two steps have gained under 0.03 eV.", "check_against_measurements": {"summary": "The calculated electron barriers were compared with 84 published values, for cleanly laid metals and a few silicides on 16 semiconductors, and their difference between two semiconductors under one contact was 0.42 eV off (root mean square), or 0.38 eV without two partly finished cases. Diamond, SiC, GaN and ZnO were then set aside, as their barriers had been 0.6 to 1.2 eV off in separate checks of changing the contact, and on the other eleven it was 0.30 eV off, against 0.58 eV for predicting none, with barriers that were 0.16 eV too low on average, and nearly 0.4 eV on ZnS, ZnTe and CdTe. The difference between two contacts on one III–V crystal was worse than predicting none, and so was that between two nitrides or other such compounds on Si or Ge. On Ge, counting a later comparison, six of the seven contacts that were calculated under 0.35 eV measure 0.49 to 0.60. The ordered alloys, InAs, GaSb, AlSb, AlP, BP, BAs, BeTe, CdSe, the polar faces of CdS, compound contacts on any of these but Si and Ge, hole barriers, interface energies and the effect of changing the face are unchecked.", "properties": {"electron barrier": {"bar": "missed, with an error in a change of 0.42 eV, against a bar of 0.40 and 1.50 for predicting no change, once two partly finished cases are counted", "least_change_taken_as_resolved": "0.45 eV"}}, "failed": {"a barrier's change between two contacts on one III–V crystal": "an error in a change of 0.22 eV, against a bar of 0.40 and 0.17 for predicting no change", "a barrier's change between two nitrides or other such compounds on Si or Ge": "an error in a change of 0.36 eV, against a bar of 0.40 and 0.26 for predicting no change"}}, "notes": ["with one cell, the barrier is that of the arrangement found, and another search could give a different one", "every interface is clean and at 0 K; the search lets the outer 3 to 4 Å of each crystal mix, which for a reactive metal can take up most or all of the contact, as that may be only 11 Å thick", "the search is short and can miss the lowest arrangement, and the barriers have no image lowering or band bending", "the k-mesh is shifted to leave out the zone's centre, so states at a band's very edge aren't sampled; a negative barrier means that the Fermi level lies in the band, and its size is rough", "VASP supplied the band edges' small steps from the k-mesh to the true extrema, and the spin–orbit shift", "the two mixed elements' chemical potentials differ as the energies of formation of CdSe and CdTe do, or as nearly as the contact allows", "Cd₂SeTe is an ordered crystal, which stands for the alloy with equal parts", "a parent compound's calculated gap is 0.2 to 0.4 eV too narrow, so this crystal's is probably narrower than the real alloy's"], "caution": "Some of these results are doubtful; see the notes after them.", "electron_barrier_eV": -0.44, "hole_barrier_eV": 1.54, "hse06_band_gap_eV": 1.1, "interface_energy_J_per_m2": 2.12, "interface_energy_with_no_reservoir_J_per_m2": 4.0, "values_are": "means over the cells", "cells_without_a_result": 0, "barrier_standard_error_eV": 0.19, "barrier_standard_error_is": "from the difference between a cell's two interfaces", "chemical_potentials_against_the_elements_eV": {"Cd": -0.55, "Se": -0.95, "Te": -0.55, "Ti": -1.68, "B": -0.84}, "cells": [{"contact_face": "(10-10)", "contact_strains_percent": [5.2, -1.2], "area_angstrom2": 40.5, "formula": "B40Cd17Se14Te8Ti24", "electron_barrier_eV": -0.44, "hole_barrier_eV": 1.54, "interface_energy_J_per_m2": 2.12, "rough_electron_barriers_at_the_semiconductors_upper_and_lower_faces_from_the_field_in_its_middle_eV": [-0.63, -0.25], "depth_of_the_deepest_atom_whose_bonding_differs_from_the_bulks_angstrom": 4.6, "k_mesh": [4, 4, 1], "largest_force_eV_per_angstrom": 0.101, "relaxation_settled": true, "thickest_mixed_layer_angstrom": 0.0, "contact_atoms": 64, "contact_atoms_over_3.6_angstrom_from_the_semiconductors": 44, "structure_from_the_learned_potential": {"lattice_angstrom": [[4.5, 4.501, 0.0], [-4.5, 4.501, 0.0], [-1.042, 3.411, 43.779]], "species": ["Ti", "Ti", "Ti", "Ti", "B", "B", "B", "B", "B", "B", "B", "B", "Ti", "Ti", "Ti", "Ti", "Se", "Se", "Se", "Se", "Cd", "Cd", "Te", "Te", "Cd", "Cd", "Se", "Se", "Cd", "Cd", "Te", "Te", "Cd", "Cd", "Se", "Se", "Cd", "Cd", "Te", "Te", "Cd", "Cd", "Se", "Se", "Cd", "Cd", "Te", "Te", "Cd", "Cd", "Cd", "Se", "Se", "Se", "Se", "Ti", "Ti", "Ti", "Ti", "B", "B", "B", "B", "B", "B", "B", "B", "Ti", "Ti", "Ti", "Ti", "B", "B", "B", "B", "B", "B", "B", "B", "Ti", "Ti", "Ti", "Ti", "B", "B", "B", "B", "B", "B", "B", "B", "Ti", "Ti", "Ti", "Ti", "B", "B", "B", "B", "B", "B", "B", "B"], "cartesian_positions_angstrom": [[0.758, 4.214, -19.248], [-1.488, 6.461, -19.245], [-1.489, 1.967, -19.233], [-3.733, 4.21, -19.233], [-1.488, 4.211, -18.361], [3.015, 4.21, -18.354], [0.764, 6.463, -18.356], [0.759, 1.965, -18.348], [1.882, 3.089, -17.599], [-0.362, 0.838, -17.521], [-0.367, 5.334, -17.519], [-2.606, 3.089, -17.513], [1.853, 5.33, -16.659], [-0.355, 7.55, -16.653], [-2.58, 5.328, -16.647], [-0.364, 3.134, -16.638], [-0.372, 0.84, -15.369], [1.909, 3.069, -15.245], [0.717, 6.331, -14.647], [-1.49, 4.355, -14.446], [-2.083, 6.545, -12.738], [-2.313, 2.598, -12.567], [0.053, 2.18, -11.121], [-0.026, 6.803, -10.858], [0.016, 4.416, -9.335], [-0.032, 0.08, -9.192], [2.21, 4.503, -7.804], [-2.228, 4.496, -7.838], [-2.25, 6.751, -6.324], [2.25, 6.751, -6.324], [0.0, 6.751, -4.631], [0.0, 2.25, -4.631], [0.0, 0.0, -2.94], [0.0, 4.501, -2.94], [2.25, 4.501, -1.47], [-2.25, 4.501, -1.47], [-2.25, 6.751, 0.0], [2.25, 6.751, 0.0], [0.0, 6.751, 1.693], [0.0, 2.25, 1.693], [0.0, 0.0, 3.384], [0.0, 4.501, 3.384], [2.25, 4.501, 4.854], [-2.25, 4.501, 4.854], [-2.25, 6.751, 6.324], [2.25, 6.751, 6.324], [-0.004, 6.655, 8.129], [0.002, 2.112, 8.122], [-1.007, 4.314, 9.665], [-3.756, 4.342, 9.953], [2.251, 2.6, 10.037], [3.225, 4.261, 11.859], [0.76, 1.955, 12.135], [-0.286, 5.354, 12.733], [-2.534, 3.132, 12.802], [1.999, 5.336, 14.074], [-0.314, 7.64, 14.076], [-2.542, 5.398, 14.103], [-0.26, 3.116, 14.112], [-0.282, 0.865, 14.955], [1.978, 3.128, 14.958], [-2.531, 3.116, 14.982], [-0.274, 5.377, 14.988], [0.848, 6.494, 15.782], [-1.404, 4.249, 15.793], [0.846, 1.997, 15.797], [3.097, 4.246, 15.803], [-3.658, 4.249, 16.673], [0.852, 4.247, 16.674], [-1.402, 1.991, 16.674], [-1.405, 6.502, 16.675], [3.097, 4.248, 17.576], [0.848, 6.498, 17.556], [0.846, 1.998, 17.571], [-1.404, 4.248, 17.558], [1.971, 3.123, 18.431], [-0.278, 5.373, 18.424], [-0.279, 0.872, 18.431], [-2.529, 3.122, 18.424], [-2.528, 5.373, 19.297], [-0.279, 3.124, 19.297], [-0.277, 7.623, 19.297], [1.971, 5.374, 19.297], [1.971, 3.123, 20.176], [-0.279, 5.374, 20.173], [-0.279, 0.873, 20.176], [-2.529, 3.123, 20.173], [0.846, 1.998, 21.04], [-1.404, 4.248, 21.04], [3.096, 4.248, 21.04], [0.846, 6.498, 21.043], [-3.653, 4.248, 21.915], [-1.404, 1.999, 21.915], [-1.404, 6.498, 21.914], [0.845, 4.249, 21.915], [0.845, 1.998, 22.786], [-1.404, 4.248, 22.789], [3.095, 4.249, 22.785], [0.845, 6.498, 22.792], [-0.278, 0.874, 23.646], [-2.525, 3.127, 23.656], [1.969, 3.122, 23.642], [-0.285, 5.369, 23.656]]}, "structure_relaxed_in_r2scan": {"lattice_angstrom": [[4.5, 4.501, 0.0], [-4.5, 4.501, 0.0], [-1.042, 3.41, 43.746]], "species": ["Ti", "Ti", "Ti", "Ti", "B", "B", "B", "B", "B", "B", "B", "B", "Ti", "Ti", "Ti", "Ti", "Se", "Se", "Se", "Se", "Cd", "Cd", "Te", "Te", "Cd", "Cd", "Se", "Se", "Cd", "Cd", "Te", "Te", "Cd", "Cd", "Se", "Se", "Cd", "Cd", "Te", "Te", "Cd", "Cd", "Se", "Se", "Cd", "Cd", "Te", "Te", "Cd", "Cd", "Cd", "Se", "Se", "Se", "Se", "Ti", "Ti", "Ti", "Ti", "B", "B", "B", "B", "B", "B", "B", "B", "Ti", "Ti", "Ti", "Ti", "B", "B", "B", "B", "B", "B", "B", "B", "Ti", "Ti", "Ti", "Ti", "B", "B", "B", "B", "B", "B", "B", "B", "Ti", "Ti", "Ti", "Ti", "B", "B", "B", "B", "B", "B", "B", "B"], "cartesian_positions_angstrom": [[0.75, 4.221, -19.229], [-1.482, 6.458, -19.224], [-1.498, 1.974, -19.205], [-3.731, 4.203, -19.203], [-1.488, 4.215, -18.355], [3.008, 4.209, -18.336], [0.761, 6.461, -18.352], [0.758, 1.97, -18.332], [1.876, 3.09, -17.572], [-0.364, 0.841, -17.503], [-0.37, 5.334, -17.52], [-2.604, 3.091, -17.496], [1.837, 5.337, -16.646], [-0.355, 7.542, -16.642], [-2.566, 5.322, -16.642], [-0.379, 3.148, -16.632], [-0.371, 0.839, -15.38], [1.887, 3.081, -15.239], [0.71, 6.352, -14.657], [-1.506, 4.362, -14.459], [-2.038, 6.536, -12.758], [-2.28, 2.58, -12.62], [0.065, 2.182, -11.094], [0.019, 6.795, -10.834], [0.015, 4.415, -9.327], [-0.033, 0.073, -9.199], [2.214, 4.501, -7.773], [-2.229, 4.498, -7.805], [-2.25, 6.751, -6.324], [2.25, 6.751, -6.324], [0.0, 6.751, -4.631], [0.0, 2.25, -4.631], [0.0, 0.0, -2.94], [0.0, 4.501, -2.94], [2.25, 4.501, -1.47], [-2.25, 4.501, -1.47], [-2.25, 6.751, 0.0], [2.25, 6.751, 0.0], [0.0, 6.751, 1.693], [0.0, 2.25, 1.693], [0.0, 0.0, 3.384], [0.0, 4.501, 3.384], [2.25, 4.501, 4.854], [-2.25, 4.501, 4.854], [-2.25, 6.751, 6.324], [2.25, 6.751, 6.324], [0.019, 6.638, 8.07], [0.007, 2.104, 8.089], [-1.016, 4.283, 9.642], [-3.78, 4.32, 9.99], [2.272, 2.477, 10.111], [3.232, 4.207, 11.833], [0.704, 1.989, 12.18], [-0.29, 5.372, 12.789], [-2.536, 3.123, 12.856], [2.012, 5.316, 14.099], [-0.342, 7.66, 14.101], [-2.571, 5.419, 14.11], [-0.254, 3.111, 14.13], [-0.301, 0.855, 14.971], [1.979, 3.137, 14.975], [-2.54, 3.121, 14.98], [-0.282, 5.379, 14.981], [0.842, 6.494, 15.784], [-1.413, 4.253, 15.795], [0.838, 1.998, 15.816], [3.091, 4.246, 15.83], [-3.671, 4.258, 16.671], [0.854, 4.239, 16.678], [-1.4, 1.985, 16.67], [-1.42, 6.509, 16.677], [3.09, 4.249, 17.577], [0.841, 6.498, 17.551], [0.84, 1.997, 17.574], [-1.41, 4.248, 17.554], [1.966, 3.122, 18.436], [-0.283, 5.375, 18.415], [-0.283, 0.872, 18.435], [-2.534, 3.122, 18.415], [-2.534, 5.372, 19.288], [-0.284, 3.122, 19.287], [-0.282, 7.621, 19.293], [1.965, 5.375, 19.294], [1.967, 3.122, 20.178], [-0.281, 5.374, 20.17], [-0.282, 0.873, 20.176], [-2.534, 3.122, 20.17], [0.842, 1.998, 21.033], [-1.406, 4.248, 21.033], [3.093, 4.249, 21.031], [0.842, 6.498, 21.035], [-3.655, 4.248, 21.916], [-1.408, 2.0, 21.915], [-1.406, 6.497, 21.912], [0.842, 4.25, 21.915], [0.843, 1.998, 22.778], [-1.406, 4.248, 22.788], [3.094, 4.248, 22.773], [0.843, 6.499, 22.788], [-0.28, 0.876, 23.636], [-2.528, 3.128, 23.647], [1.967, 3.12, 23.636], [-0.287, 5.369, 23.649]]}}], "notes_on_the_results": {"notes": ["in cell 1 the two interfaces together are rich in the semiconductor's anions, as the search could choose among a face's endings and add atoms; a real contact with fewer to draw on could have another barrier", "at electron barriers under 0.14 eV the Fermi level is inside r²SCAN's own conduction band, whose electrons may hold the barrier up", "the search could add or remove atoms at the chemical potentials given, as if from a reservoir, and the interface energy includes what that gained; had the two crystals been their only source, with pure elements left over or the alloy's proportions shifted, the same cells would give 4.00 J/m², or less if those elements reacted in turn", "along (001) this ordered alloy is a stack of pure planes, and the search tried only three of each face's four endings, so which parent compound's layer meets the contact, and a surplus of up to a plane, may come from that limit or from only a slight preference"]}, "run_times": ["structure search with the learned potential PET-MAD, 2 runs (103 to 215 atoms): 407 to 928 s each on 16 vCPUs (AMD EPYC, Intel Xeon).", "r²SCAN relaxation in our DFT code (103 atoms): 88 s on 16 vCPUs (AMD EPYC).", "r²SCAN single point in our DFT code (103 atoms): 272 s on 16 vCPUs (AMD EPYC)."]}